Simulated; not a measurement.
{"material": "amorphous Al₅₉Hf₄₁ oxide", "family": "amorphous high-κ oxides", "design": {"base": "Hf", "second": "Al", "second_percent": 59, "third": null, "third_percent": 0, "fourth": null, "fourth_percent": 0, "nitrogen": 0}, "nominal_atomic_percent": {"Al": 21.81, "Hf": 15.16, "O": 63.03}, "method": "One cell of this glass, which learned potentials quenched from the melt and DFT then relaxed. One cell's values scatter about the glass's. Springs kept the hot anions from pairing. So fast a quench leaves more disorder than a real glass has, and the composition may really crystallise or unmix. VASP then calculated the cells in r²SCAN+rVV10 at one k-point, without spin. A cell counts as relaxed if no force is over 0.15 eV/Å. A learned potential proposes how the ions follow a strain or a field, and directions in which it slides are pinned. That can leave one cell's modulus a fifth too high. The moduli are Voigt's averages, an upper bound. Neighbours are counted within 1.32 times the cation's usual distance to its three nearest anions, and their means are over the cations. The mean bond length averages each kind of bond's median. The formation energy is from the elements' crystals and molecules, whose runs had their own cutoff and k-meshes, with no correction. The electrons' responses are plain r²SCAN's. The spectrum is of independent electrons on a finer mesh, with the empty bands raised by HSE06's shift. Tauc's line is fitted where α is 30,000 to 200,000 per cm, and no gap is given where it ends well below the cells' lowest transitions. The index is at 633 nm, from ε∞ in a finite field, with that spectrum's dispersion.", "check_against_measurements": {"summary": "Against measurements on dense films and bulk glasses of oxides and oxynitrides, this method's mean error, and its root-mean-square error in a change, were: density 1% low and 5% (45 cases); Young's modulus 18% low and 21% (29 cases); index 1% high and 3% (34 cases); dielectric constant κ 3% low and 37% (76 cases); Tauc gap 13% low and 23% (31 cases, and 1 with no value). Over amorphous materials of all sorts, they were 1% high and 2% for 50 bond lengths, and 1% high and 13% for 53 coordination numbers. No formation energy or thermal conductivity was compared.", "properties": {"density": {"bar": "met", "least_change_taken_as_resolved": "12%"}, "Young's modulus": {"bar": "missed, with an error in a change of 21% (23% among films), against a bar of 11% and 64% for predicting no change", "least_change_taken_as_resolved": "26%"}, "refractive index": {"bar": "missed, with an error in a change of 4.1% among films, against a bar of 3.5% and 19% for predicting no change", "least_change_taken_as_resolved": "7%"}, "dielectric constant κ": {"bar": "missed, with an error in a change of 37% (45% among films), against a bar of 15% and 90% for predicting no change", "least_change_taken_as_resolved": "57%"}, "Tauc gap": {"bar": "missed, with an error in a change of 23%, against a bar of 9% and 39% for predicting no change", "least_change_taken_as_resolved": "26%"}, "mean bond length": {"bar": "missed, with an error in a change of 2.7% among films, against a bar of 2% and 22% for predicting no change", "least_change_taken_as_resolved": "4%"}, "mean coordination number": {"bar": "missed, with an error in a change of 13% (15% among films), against a bar of 10% and 69% for predicting no change", "least_change_taken_as_resolved": "17%"}}}, "atoms_in_the_cell": {"Al": 22, "Hf": 15, "O": 63}, "density_g_per_cm3": 6.462, "youngs_modulus_gpa": 182.454, "mean_coordination": 5.514, "mean_bond_length_angstrom": 1.957, "formation_energy_ev_per_atom": -3.45, "bulk_modulus_gpa": 150.972, "shear_modulus_gpa": 70.251, "failures": [], "structure_from_the_learned_potential": {"cubic_cell_side_angstrom": 10.34, "positions_angstrom": {"Al": [[9.846, 8.744, 0.571], [0.634, 4.651, 3.923], [7.227, 9.814, 7.341], [2.833, 10.177, 1.074], [4.269, 3.296, 8.709], [0.208, 9.648, 3.165], [8.325, 8.483, 5.179], [1.032, 7.502, 5.624], [2.277, 4.928, 7.256], [5.429, 4.172, 3.551], [3.472, 2.777, 5.638], [7.199, 2.63, 7.755], [6.325, 1.632, 5.1], [8.157, 8.256, 2.373], [4.689, 6.22, 9.17], [7.88, 5.643, 3.854], [6.125, 5.203, 6.488], [9.786, 9.233, 7.87], [4.029, 7.345, 1.138], [9.828, 4.221, 1.637], [1.662, 1.742, 3.028], [10.208, 4.475, 9.468]], "Hf": [[4.989, 1.477, 1.688], [2.201, 8.805, 8.907], [5.296, 9.091, 3.625], [9.627, 5.14, 6.553], [7.718, 6.674, 9.292], [8.838, 1.37, 10.087], [8.127, 1.134, 2.792], [9.641, 1.802, 5.725], [3.415, 6.07, 4.308], [4.673, 8.386, 6.879], [6.244, 9.545, 10.258], [2.289, 10.2, 5.761], [1.436, 1.873, 8.618], [2.72, 4.085, 1.077], [6.894, 3.927, 0.765]], "O": [[5.757, 9.276, 8.245], [5.071, 3.074, 0.08], [6.714, 5.131, 2.659], [10.339, 2.721, 9.875], [1.044, 1.281, 6.626], [7.949, 2.147, 4.565], [6.551, 8.947, 2.016], [6.217, 0.621, 3.646], [5.922, 6.577, 7.616], [3.571, 7.462, 8.422], [6.121, 2.9, 2.473], [3.061, 2.11, 1.844], [9.544, 7.195, 5.627], [0.245, 8.386, 9.411], [8.211, 7.958, 0.459], [9.424, 5.077, 3.165], [10.04, 8.157, 2.2], [3.794, 4.564, 2.895], [9.35, 0.033, 1.211], [7.739, 5.177, 5.614], [0.899, 4.034, 7.989], [2.709, 3.067, 9.707], [1.095, 6.136, 6.789], [7.565, 2.835, 9.454], [3.751, 4.953, 8.23], [3.686, 5.77, 0.43], [5.875, 3.734, 7.491], [2.595, 1.616, 4.59], [6.964, 0.952, 1.034], [0.873, 4.898, 0.582], [3.25, 9.826, 7.495], [1.145, 9.022, 4.552], [6.664, 1.194, 6.781], [5.273, 5.451, 4.956], [8.766, 3.048, 7.061], [0.089, 3.728, 5.288], [8.717, 4.994, 0.398], [3.382, 2.374, 7.38], [8.248, 8.227, 8.025], [4.565, 0.214, 0.139], [5.388, 7.656, 10.329], [6.603, 8.811, 5.744], [3.125, 7.459, 5.713], [9.13, 5.54, 8.428], [1.41, 6.191, 4.118], [2.825, 4.413, 5.618], [1.49, 0.127, 2.217], [10.074, 0.525, 8.666], [1.011, 8.808, 7.055], [8.69, 9.595, 3.676], [2.071, 0.328, 9.814], [8.887, 9.993, 6.359], [2.758, 8.449, 0.599], [8.742, 2.753, 1.643], [5.09, 2.854, 4.881], [7.63, 0.158, 9.023], [1.098, 3.505, 2.641], [6.254, 5.377, 9.834], [4.054, 10.119, 2.495], [10.287, 1.213, 3.777], [4.23, 7.409, 2.917], [4.246, 9.741, 5.251], [7.67, 7.363, 3.807]]}}, "structure_relaxed_by_dft": {"cubic_cell_side_angstrom": 10.321, "positions_angstrom": {"Al": [[9.834, 8.719, 0.569], [0.633, 4.641, 3.91], [7.218, 9.791, 7.33], [2.833, 10.161, 1.074], [4.269, 3.275, 8.691], [0.198, 9.636, 3.148], [8.315, 8.466, 5.164], [1.034, 7.489, 5.601], [2.277, 4.919, 7.242], [5.416, 4.16, 3.55], [3.455, 2.771, 5.625], [7.189, 2.602, 7.751], [6.297, 1.613, 5.094], [8.136, 8.249, 2.361], [4.682, 6.198, 9.151], [7.862, 5.637, 3.848], [6.119, 5.182, 6.485], [9.774, 9.211, 7.853], [4.039, 7.333, 1.132], [9.805, 4.23, 1.622], [1.65, 1.738, 3.017], [10.192, 4.477, 9.437]], "Hf": [[4.981, 1.457, 1.709], [2.201, 8.782, 8.897], [5.297, 9.059, 3.636], [9.618, 5.137, 6.538], [7.687, 6.657, 9.28], [8.833, 1.374, 10.076], [8.106, 1.141, 2.787], [9.629, 1.799, 5.714], [3.407, 6.068, 4.291], [4.671, 8.379, 6.872], [6.248, 9.541, 10.235], [2.295, 10.168, 5.745], [1.44, 1.866, 8.598], [2.711, 4.077, 1.074], [6.871, 3.913, 0.768]], "O": [[5.749, 9.261, 8.24], [5.062, 3.048, 0.08], [6.691, 5.128, 2.656], [0.004, 2.728, 9.86], [1.047, 1.266, 6.611], [7.924, 2.129, 4.57], [6.534, 8.954, 2.011], [6.193, 0.618, 3.633], [5.926, 6.558, 7.614], [3.57, 7.434, 8.398], [6.123, 2.888, 2.482], [3.05, 2.1, 1.84], [9.524, 7.172, 5.611], [0.244, 8.356, 9.388], [8.183, 7.957, 0.456], [9.402, 5.071, 3.16], [10.018, 8.134, 2.198], [3.783, 4.555, 2.89], [9.326, 0.022, 1.219], [7.723, 5.157, 5.602], [0.893, 4.024, 7.959], [2.701, 3.065, 9.688], [1.105, 6.136, 6.782], [7.559, 2.837, 9.443], [3.75, 4.934, 8.21], [3.68, 5.761, 0.424], [5.869, 3.713, 7.482], [2.575, 1.62, 4.578], [6.954, 0.964, 1.024], [0.869, 4.909, 0.57], [3.244, 9.802, 7.49], [1.129, 9.012, 4.538], [6.64, 1.18, 6.768], [5.252, 5.443, 4.962], [8.756, 3.028, 7.059], [0.093, 3.716, 5.274], [8.685, 5.005, 0.398], [3.373, 2.357, 7.363], [8.227, 8.221, 8.018], [4.555, 0.201, 0.153], [5.396, 7.644, 10.305], [6.59, 8.783, 5.732], [3.118, 7.494, 5.674], [9.106, 5.532, 8.407], [1.402, 6.185, 4.116], [2.815, 4.408, 5.605], [1.479, 0.129, 2.201], [10.066, 0.517, 8.655], [1.016, 8.791, 7.034], [8.67, 9.58, 3.673], [2.076, 0.328, 9.798], [8.873, 9.974, 6.341], [2.759, 8.429, 0.601], [8.727, 2.757, 1.637], [5.073, 2.847, 4.873], [7.617, 0.191, 8.987], [1.093, 3.501, 2.623], [6.229, 5.359, 9.819], [4.039, 10.084, 2.504], [10.259, 1.22, 3.757], [4.237, 7.392, 2.907], [4.268, 9.772, 5.256], [7.636, 7.358, 3.798]]}}, "run_times": ["melt and quench on the learned potential PET-MAD-S 1.6, 4 runs (100 atoms): 6,745 to 7,017 s each on 4 vCPUs (AMD EPYC).", "r²SCAN+rVV10 relaxation in VASP, 6 runs (100 to 103 atoms): 227 to 526 s each on 16 vCPUs (AMD EPYC, Intel Xeon).", "r²SCAN response to a field in VASP, 4 runs (100 to 103 atoms): 585 to 1,465 s each on 16 vCPUs (AMD EPYC, Intel Xeon).", "r²SCAN+rVV10 force constants in VASP, 4 runs (100 to 103 atoms): 423 to 806 s each on 16 vCPUs (AMD EPYC, Intel Xeon).", "r²SCAN+rVV10 elastic constants in VASP, 6 runs (100 to 103 atoms): 654 to 1,284 s each on 16 vCPUs (AMD EPYC, Intel Xeon).", "HSE06 levels in VASP, 4 runs (100 to 103 atoms): 117 to 216 s each on 16 vCPUs (AMD EPYC, Intel Xeon).", "r²SCAN optical spectrum in VASP, 4 runs (100 to 103 atoms): 403 to 1,046 s each on 16 vCPUs (AMD EPYC).", "melt and quench on the learned potential PET-MAD-S 1.6 (with VASP's single points, to correct its pressure), 2 runs (100 to 103 atoms): 5,061 to 6,889 s each on 4 vCPUs (AMD EPYC, Intel Xeon)."]}